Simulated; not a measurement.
{"formula": "Ag2NiMnO4", "space_group": "P2/m", "property": "orbital make-up of the electronic states", "method": {"name": "r²SCAN+U (U = 2.4 eV on Ni and 1.7 eV on Mn), with Löwdin's projections of the states", "program": "our DFT code", "known_error": "In our tests on eleven compounds of Cr to Ni, VASP's U, which acts on other orbitals than our DFT code's, gave the d states 1 to 9 points more of the valence edge, in one made the lowest empty state another band's, and moved the d states' centre up by up to 0.4 eV and the anion's p down by up to 0.6 in the five where those were compared, while another choice of orbitals often changes a share by 10 to 60% of itself."}, "notes": ["Our DFT code projects the states on free atoms' orbitals, made orthogonal by Löwdin's method, and our own script averages over energy, so counts and shares are approximate.", "A shell's centre is the mean energy of the middle 80% of its filled states, over all its element's atoms, and its marks are the means around their 10% and 90% points. Its count includes its share of the bonds, so a formally empty shell has one too.", "What a shell has below the lowest energy that is counted, as in the 2s bands of N, O and F, is left out, so its count can be short.", "Energies are from the valence-band top, and states are counted down to −12 eV. A shell may have gaps between its marks, so its centre is a mean and needn't be a level. Weight in a distant band can pull a mark far out, and the centre too.", "The U lowers the filled states of the shell that it acts on and raises the empty ones, so these figures depend on its size.", "The shares of the highest filled and the lowest empty state are means over any states that are degenerate with them. Those within 0.3 eV can differ, since a flatter band nearby can outweigh that state.", "The rest of the states lies in shells that aren't named, such as most elements' outer s, or in no orbital, as between the atoms. Most metals' empty p shells aren't projected on, so their neighbours' counts and shares take in part of that weight.", "The remaining notes are on the crystal's structure and ground state.", "In our tests on oxides, the gap in r²SCAN with a U missed measured ones by 0.5 eV on average, and was about as often too wide as too narrow.", "r²SCAN+U can choose the wrong magnetic order, or give one to a crystal that really has none."], "caution": "The crystal's structure or ground state is in some doubt; see the notes after the results.", "structure": {"cell": {"a": 5.189, "b": 2.948, "c": 6.424, "beta": 106.51}, "sites": [["Ag", "1a", 0, 0, 0], ["Ag", "1e", 0.5, 0.5, 0], ["Ni", "1f", 0, 0.5, 0.5], ["Mn", "1g", 0.5, 0, 0.5], ["O", "2m", 0.1325, 0, 0.3378], ["O", "2n", 0.4094, 0.5, 0.6615]], "relaxed_in": "r²SCAN+U (U = 2.4 eV on Ni and 1.7 eV on Mn)", "starting_structure": "a calculated one, made by putting other elements into a structure from the Materials Project or the Crystallography Open Database and relaxing it with the learned potential PET-OMat"}, "values": {"filled_shells": {"Ag 4d": {"electrons_per_atom": 9.7, "centre_eV": -3.83, "lower_mark_eV": -5.5, "upper_mark_eV": -2.1}, "Ni 3d": {"electrons_per_atom": 8.2, "centre_eV": -2.92, "lower_mark_eV": -5.8, "upper_mark_eV": -1.2}, "Mn 3d": {"electrons_per_atom": 4.8, "centre_eV": -4.94, "lower_mark_eV": -7.1, "upper_mark_eV": -2.4}, "O 2p": {"electrons_per_atom": 5.1, "centre_eV": -4.11, "lower_mark_eV": -6.7, "upper_mark_eV": -1.3}}, "shares_within_0.3_eV_of_the_valence_band_top_percent": {"O 2p": 57, "Ni 3d": 19, "Ag 4d": 15, "Mn 3d": 3, "the rest": 5}, "shares_within_0.3_eV_of_the_conduction_band_bottom_percent": {"Mn 3d": 45, "O 2p": 29, "Ag 4d": 5, "Ni 3d": 2, "the rest": 19}, "shares_of_the_highest_filled_state_percent": {"O 2p": 72, "Ni 3d": 23, "Ag 4d": 5, "the rest": 1}, "shares_of_the_lowest_empty_state_percent": {"Mn 3d": 42, "O 2p": 19, "Ag 4d": 9, "the rest": 30}}, "ground_state": {"method": "r²SCAN+U", "program": "our DFT code", "energy_above_hull_meV_per_atom": 0, "magnetic_order": "antiferromagnetic"}, "notes_on_the_results": {"notes": ["The remaining notes are on the crystal's structure and ground state.", "In rougher runs, whose k-points may differ, another magnetic order has nearly the lowest one's energy, and a gap in r²SCAN+U that is about 0.4 eV narrower."]}, "run_times": {"this_property": ["Our DFT code, r²SCAN+U single point with density of states (16 atoms, 180 k-points, 1,045-point k-mesh for the density of states, spin-polarised): 51 s on 16 vCPUs (AMD EPYC)."]}}